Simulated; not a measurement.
{"defect": "a dangling bond on N, backed by two Si", "passivant": "Se in place of the N", "place": "0.4 Å into the amorphous Si₂N₂O from interface 1, Si(001) under Si₂N₂O", "stack": "Si₂N₂O on Si(001)", "series": ["one dangling bond's passivants (at H174, a dangling bond on N, backed by two Si) in a stack of Si₂N₂O on Si(001), by the passivant"], "model": "The clean cell has 244 atoms and is 11.5 × 11.5 Å in the plane. It repeats 18 Å of Si and 10 Å of amorphous Si₂N₂O, with no vacuum. In the plane the Si has r²SCAN's lattice constant (a = 5.444 Å). The film is one small, fully bonded network of about 2.9 g/cm³, which stands in for the glass. The channel's atoms with one, two and three bonds to O or N number 2, 6 and 1 at interface 1, and 2, 6 and 1 at interface 2. The cell is one of 48 networks that were annealed by switching bonds under a model of springs, with eight H atoms on chosen sorts of site. The learned potential PET-MAD relaxed the lowest, and r²SCAN chose among eight for a low energy, a clean gap, a small field in the channel and a usual density. The first choice broke bonds as it aged, and this is a later one. The cell was aged until 47 anneals and pushes with PET-MAD proposed nothing that r²SCAN put 0.01 eV lower. r²SCAN then relaxed its atoms and its period. A real interface has many local structures, and this is only one.", "method": "Plane-wave PAW DFT in our DFT code, with waves that fade out about a cutoff of 510 eV and end at 561, the one k-point (¼, ¼, ¼) and 0.01 eV of Gaussian smearing. The meta-GGA r²SCAN and the screened hybrid HSE06 each relaxed all the atoms, at a fixed lattice. The learned potential PET-MAD, which knows no charge, relaxed 11 starts of the bare defect and 15 with the passivant, and proposed their forms. Rough neutral single points, and then the relaxed states' orbitals, suggested which charges could be stable with the Fermi level between about -1.5 and 2.7 eV on HSE06's scale below. No charge past ±4 was tried, nor past ±2 in a cell that differs from the clean one only by an O atom or an added H. r²SCAN relaxed the likeliest forms, and any that were built by rule, with the charge +1, 0 or −1 when bare and +4, +3, +2, +1 or 0 with the passivant. HSE06 relaxed the lowest of them, and further starts. Each charge's lowest state was then solved again with a free spin and a search for lower electronic states. A charge counts only if it stays at the defect, and its periodic images are removed by this study's own solution of Komsa and Pasquarello's model for layered dielectrics. The single points are only of the charges that HSE06 holds. So small a cell can't show a shallow level. A layer's band edges are calculated apart, in the same functional on a k-mesh, and lined up by the potential at its inner atoms. They are the bulk material's, and lack a thin layer's confinement, though a monolayer's are those of the lone sheet. A crystal's have r²SCAN's shift from spin–orbit coupling, which nothing else has, and a glass's lie in the tails of its bands. No energy has vibrations or temperature.", "known_errors": "Against 10 measured activation energies of H₂'s reaction with dangling bonds and of the H's loss, with zero-point terms, HSE06 was 0.35 eV off on average (16% of their size). That missed our marks, but beat predicting no change between like cases. The others' mean misses were: HISS 0.36 eV (17%), r²SCAN 0.39 eV (18%). At the Si and Ge of a channel, its barriers counted from H₂ in the gas were on average 0.33 eV too low (21%), and its energies to free an H atom 0.48 eV too high (18%). Some of the measured barriers count from H₂ dissolved in the oxide, which could move that first error by 0.1 eV (6%) either way. Those are all in Si, SiGe, SiC or SiO₂, and no other material's, passivant's or step's energy was checked. r²SCAN's anharmonic X–H stretches were on average 2.6% from 12 measured ones, some of them on free surfaces. That failed our check, as it did no better between like cases than predicting no change. Against 10 measured levels of dangling bonds at Si and SiC under SiO₂, HSE06 was 0.58 eV off on average (28% of the gap). That failed our check, as it did no better between like cases than predicting no change. On Si its +1/0 levels were on average 0.31 eV too low (28%), and its 0/−1 levels 0.13 eV too high (12%). On SiC those of a C adatom over a second-layer C, which may not be the measured centre, were 2.01 eV too high (62%). Against 46 measured levels of main-group defects in bulk crystals, placed in the middle of such stacks' channels, HSE06 gave a value for 43, and was 0.13 eV off on average (7% of the gap). That missed our marks, but beat predicting no change between like cases. Against 24 measured levels of transition metals placed likewise, HSE06 was 0.18 eV off on average (13% of the gap). That passed our check. Against 9 measured levels in insulators, which are less surely assigned, HSE06 gave a value for 7, and was 0.54 eV off on average (8% of the insulator's calculated gap), mostly too low. That missed our marks, but beat predicting no change between like cases. Against 36 measured valence offsets at insulators, HSE06 was 0.73 eV off on average (36% of their size), mostly too low. That missed our marks, but beat predicting no change between like cases. HSE06's isotropic hyperfine couplings were a median of 22% from 9 measured ones. That missed our marks, but beat predicting no change between like cases. A 4×4 k-mesh moved r²SCAN's formation energies of seven defects by up to 0.03 eV (about 1%) in a stack on Si that is 12 Å wide, and a Si vacancy's by 0.18 eV (about 5%) in one of 11 Å. The search for forms had one round unless the method says two, and it can miss a lower one, above all in a glass. After one round, a harder search put some charge over 0.1 eV lower in r²SCAN in 18 of 70 random defects, by 0.55 eV on average (19% of those formation energies) and up to 1.3. After two, a third round did so in 8 of 50 others, by 0.47 eV on average (23% of those formation energies) and up to 1.0. A state with fewer than two unpaired electrons had our DFT code's light search for lower electronic states, and its standard one lowered none of 180 such states. In 139 defects, VASP's r²SCAN levels on the same structures differed by 0.02 eV on average (0.8% of the first layer's HSE06 gap). In 73 cases drawn at random, a wider search from another seed found a passivated form over 0.1 eV lower in r²SCAN for 21, by up to 3.44 eV (74% of its binding energy). In 69 cases, VASP's r²SCAN binding energy on the same structures differed by 0.03 eV on average (0.5%).", "notes": ["Where a charge has rebonded, that goes into its binding and reaction energies too.", "At a level outside the gap of Si, one of the two charges would in time give its carrier to those bands. It stays at the defect here, since this thin cell's gap is wider or its own atoms hold it.", "Bare: In HSE06's charge 0 every held start rebonded, so that the defect left the site at which it was made, or spread into the glass. A level to a charge that stayed includes that rearrangement, which needn't be undone when the carrier returns.", "Bare: In r²SCAN charge −1 lies 0.29 eV lower, by its relaxation alone, once the defect has moved to a site nearby, which isn't counted here.", "Bare: The defect may have further levels in its own layer's wider gap, since a charge whose orbital lies in the bands of Si can't be kept on it here.", "With the passivant: In r²SCAN charge +2 lies 0.29 eV lower, by its relaxation alone, once the defect has moved to a site nearby, which isn't counted here.", "With the passivant: The defect may have further levels in its own layer's wider gap, since a charge whose orbital lies in the bands of Si can't be kept on it here."], "conventions": "Edges, levels and orbitals count from each functional's own valence edge of Si, where that layer comes nearest to the bare defect. A built-in field makes that edge vary with depth, which moves any energy that changes the charge. A binding energy is what it takes to remove the passivant, and a reaction energy is negative where passivation gives energy off. A solid element has its r²SCAN structure, a dense k-mesh, and no spin unless it's Cr, Mn, Fe, Co or Ni. An energy at an edge or at mid-gap has the Fermi level there in Si, and each defect in its lowest held charge. Atoms keep their numbers in the clean stack, added ones follow those, and z runs across the layers. Each near atom is at its periodic image nearest the defect, so a bond may cross the cell's edge. An IAO charge is an atom's charge in our DFT code's intrinsic atomic orbitals.", "band_edges_eV": {"HSE06": {"Si": {"valence": 0.0, "conduction": 1.13}, "amorphous Si₂N₂O": {"valence": -1.52, "conduction": 3.49}}, "HISS": {"Si": {"valence": 0.0, "conduction": 1.41}, "amorphous Si₂N₂O": {"valence": -1.81, "conduction": 4.07}}, "TASK": {"Si": {"valence": 0.0, "conduction": 1.0}, "amorphous Si₂N₂O": {"valence": -1.41, "conduction": 3.89}}, "r²SCAN": {"Si": {"valence": 0.0, "conduction": 0.76}, "amorphous Si₂N₂O": {"valence": -1.15, "conduction": 2.92}}, "G₀W₀ from HSE06, in the bulk crystal, on HSE06's scale, with no like correction to the defect's levels": {"known_error": "G₀W₀'s edges aren't shown to be better than the hybrids'. It has no vertex terms or vibrations, its gap of Si is 1.41 eV, or 26% over the 1.12 measured at room temperature, and a start from r²SCAN made seven crystals' gaps 6 to 15% narrower.", "Si": {"valence": -0.55, "conduction": 0.86}}}, "reaction_energy_at_mid-gap_eV": {"exchanging atoms with trigonal Se and N₂ molecules": {"HSE06": 1.28, "HISS": 1.32, "r²SCAN": 1.52}}, "effect on the gap of Si": {"bare, it has a deep level in the gap, with a charge that has rebonded; with the passivant, it is neutral across the gap": ["HSE06", "HISS", "TASK", "r²SCAN"]}, "lowest_held_charges_as_the_Fermi_level_rises_through_that_gap": {"bare": {"HSE06": ["+1", "0"], "HISS": ["+1", "0"], "TASK": ["+1", "0"], "r²SCAN": ["+1", "0"]}, "passivated": {"HSE06": ["0"], "HISS": ["0"], "TASK": ["0"], "r²SCAN": ["0"]}}, "charge_transition_levels_eV": {"bare": {"+1/0": {"HSE06": 0.61, "HISS": 0.73, "TASK": 0.33, "r²SCAN": 0.27}, "0/−1": {"HSE06": 1.6, "HISS": 1.94, "TASK": 1.31, "r²SCAN": 1.33}}, "passivated": {"+2/+1, which are never the lowest together in HSE06": {"HSE06": -0.09, "HISS": -0.06, "TASK": -0.35, "r²SCAN": -0.35}, "+2/0": {"HSE06": -0.15, "HISS": -0.09, "TASK": -0.43, "r²SCAN": -0.36}, "+1/0, which are never the lowest together in HSE06": {"HSE06": -0.2, "HISS": -0.12, "TASK": -0.51, "r²SCAN": -0.38}}}, "agreement_of_the_functionals": {"all_give_the_reaction_with_the_elements_one_sign": true}, "bare_at_mid-gap_in_HSE06": [{"charge": "+1", "net_spin_moment_mu_B": 0, "atoms": [{"atom": "N173", "bonds_angstrom": {"Si118": 1.673, "Si207": 1.767, "Si116": 1.803}, "bond_angles_degrees": [92.4, 97.9, 128.3], "iao_charge": -1.07, "iao_charge_in_the_clean_stack": -1.02}], "new_bonds_angstrom": {"Si116–N173": 1.8}, "largest_move_of_a_host_atom_angstrom": {"within 5 Å": 0.72, "beyond": 0.24}, "included_correction_for_periodic_images_eV": 0.08}], "passivated_in_HSE06": [{"charge": "+2", "net_spin_moment_mu_B": 0, "atoms": [{"atom": "Se245", "bonds_angstrom": {"Si118": 2.281, "Si207": 2.359, "Si116": 2.37}, "bond_angles_degrees": [68.1, 71.9, 102.0], "iao_charge": -0.05}], "new_bonds_angstrom": {"Si116–Se245": 2.37, "Si118–Se245": 2.28, "Si207–Se245": 2.36}, "largest_move_of_a_host_atom_angstrom": {"within 5 Å": 0.73, "beyond": 0.26}, "localised_orbitals": [{"eV": 0.29, "spin": "both", "filling": 0.0, "share_on_the_near_atoms": 0.53, "largest_shares": {"Si118": 0.16, "Si116": 0.1, "Si91": 0.09, "Si101": 0.08}}], "included_correction_for_periodic_images_eV": 0.25}, {"charge": "+1", "net_spin_moment_mu_B": 1, "atoms": [{"atom": "Se245", "bonds_angstrom": {"Si118": 2.224, "Si207": 2.296, "Si116": 2.705}, "bond_angles_degrees": [57.1, 69.6, 97.4], "iao_charge": -0.11}], "new_bonds_angstrom": {"Si116–Se245": 2.71, "Si118–Se245": 2.22, "Si207–Se245": 2.3}, "largest_move_of_a_host_atom_angstrom": {"within 5 Å": 0.47, "beyond": 0.17}, "hirshfeld_spins": {"Se245": 0.24, "Si116": 0.16, "Si118": 0.13, "Si101": 0.11}, "hyperfine_couplings_MHz": [{"atom": "Se245", "isotope": "Se-77", "isotropic": -12.6, "principal_values": [-165.9, -163.6, 291.7]}, {"atom": "Si118", "isotope": "Si-29", "isotropic": -100.5, "principal_values": [-142.4, -80.2, -79.0]}, {"atom": "Si101", "isotope": "Si-29", "isotropic": -50.4, "principal_values": [-81.3, -36.8, -33.3]}, {"atom": "Si116", "isotope": "Si-29", "isotropic": -35.4, "principal_values": [-79.3, -14.9, -12.1]}], "localised_orbitals": [{"eV": 0.24, "spin": "down", "filling": 0.0, "share_on_the_near_atoms": 0.62, "largest_shares": {"Se245": 0.2, "Si116": 0.15, "Si118": 0.12, "Si101": 0.11}}], "included_correction_for_periodic_images_eV": 0.06}, {"charge": "0", "net_spin_moment_mu_B": 0, "atoms": [{"atom": "Se245", "bonds_angstrom": {"Si118": 2.205, "Si207": 2.26}, "bond_angles_degrees": [93.1], "iao_charge": -0.27}], "new_bonds_angstrom": {"Si118–Se245": 2.2, "Si207–Se245": 2.26}, "largest_move_of_a_host_atom_angstrom": {"within 5 Å": 0.35, "beyond": 0.13}, "included_correction_for_periodic_images_eV": 0.0, "near_atoms_angstrom": {"Se245": [0.0, 0.0, 0.0], "Si118": [2.05, -0.24, -0.78], "Si207": [0.27, 2.21, 0.38], "O231": [-1.99, -0.32, 1.78], "Si210": [-2.63, -0.81, 0.33], "N137": [-1.87, -2.13, -0.48], "O227": [-2.83, 0.48, -0.68], "N131": [1.23, 2.09, 1.81], "Si116": [1.54, 1.49, -2.18], "O221": [-1.21, 2.7, 0.86], "N138": [3.09, 0.33, 0.5], "N156": [1.1, 2.87, -1.06], "Si111": [-2.4, 1.39, -2.03], "Si107": [-0.42, 0.99, -3.34], "Si115": [1.82, -2.39, -1.87], "Si180": [2.85, 1.66, 1.6], "Si206": [-2.16, 0.71, 3.03]}}], "higher_forms_with_the_passivant": {"charge +1": {"r²SCAN": [{"eV_higher": 0.27, "net_spin_moment_mu_B": 1, "new_bonds_angstrom": {"Si118–Se245": 2.23, "N165–Si207": 1.88}}]}, "charge 0": {"r²SCAN": [{"eV_higher": 0.55, "net_spin_moment_mu_B": 0, "new_bonds_angstrom": {"Si118–Se245": 2.14, "N165–Si207": 1.89}}]}}, "charges_tried_and_not_held_with_the_passivant": {"r²SCAN": {"+4": "a hole lay in the stack's own filled states, wholly or in part", "+3": "a hole lay in the stack's own filled states, wholly or in part"}}, "run_times": ["r²SCAN relaxation in our DFT code, 6 runs (243 to 244 atoms): 43 to 376 s each on 16 vCPUs (AMD EPYC, Intel Xeon).", "search of the defect's forms with the learned potential PET-MAD, 2 runs (243 atoms): 163 to 252 s each on 16 vCPUs (AMD EPYC, Intel Xeon).", "r²SCAN single point with a search for lower states in our DFT code, 4 runs (243 to 244 atoms): 87 to 178 s each on 16 vCPUs (AMD EPYC, Intel Xeon).", "r²SCAN rough single points on the proposed forms in our DFT code, 3 runs (243 atoms): 78 to 126 s each on 16 vCPUs (AMD EPYC, AMD EPYC 9755, Intel Xeon).", "HSE06 relaxation in our DFT code, 4 runs (243 to 244 atoms): 251 to 1,434 s each on 16 vCPUs (AMD EPYC, Intel Xeon).", "HSE06 single point with a search for lower states in our DFT code (244 atoms): 364 s on 32 vCPUs (AMD EPYC).", "HSE06 single point with a search for lower states in our DFT code, 6 runs (243 atoms): 30 to 42 s each on one H100.", "HISS single point with a search for lower states in our DFT code, 6 runs (243 atoms): 44 to 57 s each on one H100.", "HISS single point with a search for lower states in our DFT code (244 atoms): 365 s on 32 vCPUs (AMD EPYC).", "TASK single point with a search for lower states in our DFT code, 6 runs (243 atoms): 11 to 18 s each on one H100.", "TASK single point with a search for lower states in our DFT code (244 atoms): 93 s on 16 vCPUs (AMD EPYC).", "r²SCAN relaxation in our DFT code, 15 runs (243 to 244 atoms): 11 to 31 s each on one H100.", "r²SCAN single point with a search for lower states in our DFT code, 3 runs (243 atoms): 11 to 14 s each on one H100.", "HSE06 relaxation in our DFT code, 3 runs (243 atoms): 16 to 29 s each on one H100."]}